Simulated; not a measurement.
{"material": "amorphous Ti₀.₆Nb₀.₄O₂.₂ on InGaAs₂", "family": "amorphous insulators on silicon, germanium and other cubic channels", "design": {"channel": "InGaAs2", "host": "Ti", "guest": "Nb", "share": 0.4, "nitrogen": 0}, "what": "one cell of amorphous Ti₀.₆Nb₀.₄O₂.₂", "formula": "Nb12Ti18O66", "method": "Quenched from the melt with the learned potential PET-MAD, which also gave the vibrations, and relaxed with its cell in r²SCAN (our DFT code). The gap with vibrations is from one snapshot, so its difference from the gap at rest is noisy. A gap is at Γ. It passes over one filled level for every 20 anions, and up to as many empty ones that are spread over fewer than ten atoms. The optical permittivity is from r²SCAN in VASP.", "check_against_measurements": {"summary": "This method failed its check, against internal photoemission from one group on 12 channels and photoemission from seven groups on silicon. Between channels, a change in the insulator's conduction edge over the channel's valence edge was 0.68 eV off (root mean square), where 0.5 was allowed and predicting no change gives 0.70. A change of insulator was 0.69 eV off for electrons, against 0.64, and 0.87 for holes, against 0.92. Without silica, both were about twice as far off as predicting no change. Against internal photoemission, the conduction edges of insulators other than silica lay 0.5 eV too low on silicon, on average, and 0.5 eV too high on germanium. Barriers for holes were 0.7 eV too high on average, and Al₂O₃'s and HfO₂'s on silicon 0.9 to 2.3 eV too high. Nine of the alloy channels weren't compared, SiGe among them. The channel's gap, which the barrier for electrons subtracts, is unchecked, as are the density, the permittivity and the bonds.", "properties": {}}, "caveats": ["By our own rule, a cell is partly crystallised if its cations' strongest Bragg peak is over half a perfect crystal's. Glassy ones have 0.15 to 0.4 of it, and some lie between.", "The hybrid's gaps of these glasses can miss those of real films by about 2 eV either way. Silica's is 9.9 eV against a measured 8.9 (Afanas'ev and Stesmans, 2000)."], "quench_ps": 14.7, "partly_crystallised": false, "density_g_cm3": 3.332, "optical_permittivity_zz": 4.195, "gap_ev": {"r2scan": 3.292, "hse06": 4.43, "dielectric_dependent_pbe0": 5.085, "dielectric_dependent_pbe0_with_vibrations": 4.872}, "cations": {"Nb": {"anions_around": 5.75, "median_bond_angstrom": 1.96}, "Ti": {"anions_around": 5.111, "median_bond_angstrom": 1.881}}, "largest_force_left_ev_angstrom": 0.044, "structure_from_learned_potential": {"lattice_angstrom": [[11.439, 0.0, 0.0], [0.0, 11.439, 0.0], [0.0, 0.0, 11.439]], "sites_fractional": [["O", 0.6868, 0.109, 0.4111], ["O", 0.8115, 0.8467, 0.4739], ["Nb", 0.5373, 0.0384, 0.3905], ["Nb", 0.1829, 0.3854, 0.6209], ["O", 0.3174, 0.5836, 0.281], ["O", 0.2264, 0.6913, 0.0918], ["O", 0.8255, 0.7421, 0.2478], ["O", 0.3291, 0.1047, 0.6389], ["Ti", 0.3978, 0.0913, 0.1087], ["Nb", 0.79, 0.3587, 0.7404], ["O", 0.5786, 0.3336, 0.6313], ["Ti", 0.7826, 0.7031, 0.5335], ["O", 0.6757, 0.3606, 0.438], ["Nb", 0.5984, 0.6858, 0.7828], ["O", 0.3814, 0.9558, 0.4324], ["O", 0.5285, 0.178, 0.0421], ["Ti", 0.0991, 0.6703, 0.0045], ["O", 0.6093, 0.905, 0.3139], ["O", 0.9204, 0.7057, 0.6213], ["O", 0.6067, 0.1161, 0.6974], ["Ti", 0.9501, 0.278, 0.293], ["O", 0.5799, 0.011, 0.8776], ["O", 0.7965, 0.2309, 0.6223], ["Ti", 0.7165, 0.8602, 0.2112], ["Ti", 0.3192, 0.5825, 0.4342], ["O", 0.132, 0.2301, 0.5958], ["Nb", 0.6375, 0.9527, 0.7115], ["O", 0.076, 0.2714, 0.9745], ["O", 0.9483, 0.2233, 0.4426], ["O", 0.8617, 0.9576, 0.2611], ["O", 0.4874, 0.8363, 0.719], ["O", 0.1601, 0.4261, 0.7802], ["Nb", 0.5997, 0.4803, 0.5359], ["Ti", 0.4428, 0.2215, 0.659], ["Ti", 0.2063, 0.6984, 0.2488], ["O", 0.3852, 0.72, 0.5181], ["O", 0.0104, 0.0521, 0.6263], ["Ti", 0.2332, 0.9501, 0.3118], ["O", 0.819, 0.5478, 0.1118], ["O", 0.0234, 0.8733, 0.4903], ["Ti", 0.9605, 0.1992, 0.598], ["Ti", 0.6587, 0.2276, 0.5174], ["Nb", 0.9401, 0.8412, 0.3445], ["Ti", 0.9103, 0.5863, 0.2513], ["O", 0.4638, 0.5013, 0.4607], ["O", 0.9614, 0.2994, 0.7385], ["O", 0.9394, 0.7225, 0.978], ["O", 0.3082, 0.8172, 0.2769], ["O", 0.0929, 0.8578, 0.2768], ["O", 0.6728, 0.3211, 0.8465], ["O", 0.6868, 0.6005, 0.459], ["O", 0.93, 0.6576, 0.4066], ["O", 0.1802, 0.049, 0.4366], ["O", 0.763, 0.4842, 0.6505], ["Ti", 0.0459, 0.6236, 0.5319], ["Nb", 0.4022, 0.865, 0.5754], ["O", 0.3392, 0.3391, 0.65], ["O", 0.6273, 0.7722, 0.1085], ["Ti", 0.0398, 0.3809, 0.8733], ["O", 0.8409, 0.2057, 0.1973], ["O", 0.6784, 0.8379, 0.8501], ["O", 0.04, 0.5248, 0.9664], ["O", 0.1761, 0.734, 0.8813], ["O", 0.0362, 0.4729, 0.5674], ["O", 0.5437, 0.5703, 0.6855], ["O", 0.7202, 0.9652, 0.0834], ["O", 0.7948, 0.9657, 0.6761], ["O", 0.2436, 0.4539, 0.4855], ["O", 0.1621, 0.658, 0.4169], ["O", 0.9298, 0.4334, 0.2934], ["O", 0.0212, 0.8618, 0.7478], ["O", 0.0867, 0.2409, 0.2186], ["O", 0.0418, 0.637, 0.1898], ["O", 0.2404, 0.0406, 0.1859], ["O", 0.463, 0.1005, 0.2585], ["Nb", 0.8416, 0.0861, 0.0849], ["Ti", 0.9305, 0.8896, 0.6209], ["O", 0.4426, 0.9494, 0.0488], ["O", 0.4994, 0.1737, 0.4998], ["O", 0.0024, 0.0619, 0.0597], ["Ti", 0.1571, 0.7871, 0.737], ["O", 0.2453, 0.8986, 0.6435], ["Ti", 0.1859, 0.0611, 0.5866], ["Nb", 0.5682, 0.8594, 0.9839], ["O", 0.1543, 0.6612, 0.6483], ["Nb", 0.8561, 0.5842, 0.9629], ["O", 0.7157, 0.6092, 0.8767], ["O", 0.4973, 0.7276, 0.9142], ["O", 0.4526, 0.2243, 0.8222], ["O", 0.6854, 0.7545, 0.6516], ["Nb", 0.5893, 0.1794, 0.8941], ["O", 0.8757, 0.4371, 0.8717], ["O", 0.2856, 0.1798, 0.0357], ["O", 0.7772, 0.1501, 0.9567], ["Ti", 0.1336, 0.165, 0.0878], ["O", 0.5606, 0.9436, 0.552]]}, "structure_after_r2scan": {"lattice_angstrom": [[11.216, 0.119, -0.193], [0.119, 11.635, -0.164], [-0.193, -0.164, 11.588]], "sites_fractional": [["O", 0.6904, 0.1014, 0.411], ["O", 0.8081, 0.855, 0.4757], ["Nb", 0.5373, 0.0357, 0.3919], ["Nb", 0.1907, 0.3864, 0.616], ["O", 0.313, 0.5794, 0.2803], ["O", 0.1966, 0.6914, 0.0955], ["O", 0.8186, 0.7392, 0.2509], ["O", 0.3326, 0.1143, 0.632], ["Ti", 0.3935, 0.0897, 0.1121], ["Nb", 0.7779, 0.346, 0.7422], ["O", 0.6001, 0.3306, 0.6392], ["Ti", 0.7847, 0.7144, 0.5345], ["O", 0.6794, 0.3562, 0.4385], ["Nb", 0.6012, 0.6902, 0.7785], ["O", 0.3789, 0.9562, 0.4268], ["O", 0.5207, 0.172, 0.0448], ["Ti", 0.1128, 0.6775, 0.9689], ["O", 0.6028, 0.9016, 0.3126], ["O", 0.9229, 0.7211, 0.627], ["O", 0.6028, 0.1135, 0.7075], ["Ti", 0.9373, 0.2786, 0.2938], ["O", 0.5688, 0.0087, 0.8772], ["O", 0.7961, 0.2165, 0.6227], ["Ti", 0.707, 0.8539, 0.2076], ["Ti", 0.3248, 0.5761, 0.4322], ["O", 0.1332, 0.2364, 0.5861], ["Nb", 0.6361, 0.9523, 0.7166], ["O", 0.0674, 0.2718, 0.9744], ["O", 0.9405, 0.2275, 0.4411], ["O", 0.8552, 0.9515, 0.2591], ["O", 0.4851, 0.8407, 0.7125], ["O", 0.1624, 0.4124, 0.7756], ["Nb", 0.6135, 0.4783, 0.5403], ["Ti", 0.4502, 0.2212, 0.6616], ["Ti", 0.1987, 0.6935, 0.2553], ["O", 0.3938, 0.7178, 0.5086], ["O", 0.0168, 0.0577, 0.6212], ["Ti", 0.2293, 0.9465, 0.306], ["O", 0.8279, 0.5538, 0.1034], ["O", 0.0254, 0.8732, 0.4932], ["Ti", 0.9612, 0.2022, 0.5945], ["Ti", 0.6639, 0.2251, 0.5109], ["Nb", 0.9346, 0.8388, 0.3494], ["Ti", 0.9001, 0.5816, 0.2602], ["O", 0.4726, 0.4977, 0.4636], ["O", 0.9573, 0.2961, 0.7362], ["O", 0.9521, 0.722, 0.9712], ["O", 0.3037, 0.8111, 0.2737], ["O", 0.086, 0.8524, 0.2812], ["O", 0.6737, 0.3089, 0.8584], ["O", 0.6982, 0.5947, 0.4699], ["O", 0.9255, 0.6653, 0.4159], ["O", 0.173, 0.0499, 0.4271], ["O", 0.7697, 0.4748, 0.6604], ["Ti", 0.0526, 0.6363, 0.536], ["Nb", 0.4072, 0.863, 0.5634], ["O", 0.352, 0.3464, 0.645], ["O", 0.6161, 0.7686, 0.1034], ["Ti", 0.0394, 0.377, 0.8682], ["O", 0.8261, 0.1977, 0.2041], ["O", 0.6789, 0.8405, 0.851], ["O", 0.0497, 0.5291, 0.9454], ["O", 0.2107, 0.7533, 0.8768], ["O", 0.0469, 0.4897, 0.5726], ["O", 0.5505, 0.5709, 0.6833], ["O", 0.7096, 0.9551, 0.082], ["O", 0.7969, 0.9635, 0.6853], ["O", 0.2464, 0.4539, 0.4814], ["O", 0.1681, 0.6623, 0.4242], ["O", 0.9044, 0.4292, 0.2993], ["O", 0.0368, 0.8747, 0.7491], ["O", 0.0772, 0.2477, 0.2202], ["O", 0.0404, 0.6143, 0.2256], ["O", 0.2351, 0.0347, 0.1846], ["O", 0.462, 0.0996, 0.2619], ["Nb", 0.8342, 0.0754, 0.0959], ["Ti", 0.9366, 0.8971, 0.6239], ["O", 0.436, 0.95, 0.0447], ["O", 0.5041, 0.1751, 0.5006], ["O", 0.9969, 0.0611, 0.0658], ["Ti", 0.1787, 0.8065, 0.7355], ["O", 0.2519, 0.9086, 0.6292], ["Ti", 0.1888, 0.0655, 0.5751], ["Nb", 0.5644, 0.862, 0.9808], ["O", 0.163, 0.6786, 0.6541], ["Nb", 0.8666, 0.5819, 0.9583], ["O", 0.7255, 0.6171, 0.8703], ["O", 0.4954, 0.732, 0.9015], ["O", 0.4473, 0.2273, 0.8228], ["O", 0.6819, 0.7596, 0.6493], ["Nb", 0.5839, 0.1749, 0.9007], ["O", 0.8722, 0.429, 0.8756], ["O", 0.2769, 0.1798, 0.0459], ["O", 0.767, 0.1349, 0.9681], ["Ti", 0.122, 0.1701, 0.0904], ["O", 0.5622, 0.9456, 0.5516]]}, "run_times": ["r²SCAN and HSE06 on the channel's crystal in our DFT code (8 atoms): 279 s on 16 vCPUs (AMD EPYC).", "melt, quench and vibrations of the glass with PET-MAD, 6 runs (96 atoms): 1,550 to 1,651 s each on 4 vCPUs (AMD EPYC).", "r²SCAN relaxation of the glass in our DFT code, 6 runs (96 atoms): 234 to 542 s each on 16 vCPUs (AMD EPYC).", "levels of the glass in our DFT code, once with HSE06 and twice with dielectric-dependent PBE0, 6 runs (96 atoms): 279 to 1,022 s each on 16 vCPUs (AMD EPYC, Intel Xeon).", "melt and quench of the insulator on the channel with PET-MAD, 10 runs (244 atoms): 596 to 1,836 s each on 16 vCPUs (AMD EPYC, Intel Xeon).", "r²SCAN relaxation of the stack in our DFT code, 10 runs (244 atoms): 278 to 617 s each on 16 vCPUs (AMD EPYC, Intel Xeon)."]}